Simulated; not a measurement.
{"formula": "Np2O2Te", "space_group": "I4/mmm", "property": "altermagnetism and spin splitting", "method": {"name": "r²SCAN", "program": "dft", "known_error": "Its classing of a given order agreed with a second analysis for all 137 antiferromagnets in our tests, so it is as sure as the calculated order and structure."}, "notes": ["These values belong to the calculated collinear order, which may well not be the real one, and another order would have others.", "In the calculated order, spins are opposed in half of the Np–Np pairs at 3.74 Å and in 2/5 at 4.02 Å. The real crystal's pattern can be another.", "The values leave out spin–orbit coupling.", "The remaining notes are on the crystal's structure and ground state.", "A partly filled 5f shell has several states in r²SCAN, and a calculation can end in one that is up to 0.1 eV per atom above the lowest, with another gap and another ranking of the magnetic orders.", "The moments on neptunium are the spins alone, without the orbital moment, which opposes the spin and is usually as large or larger. The real moments on neptunium, and their order, may be quite different, or they may vanish.", "r²SCAN puts the filled 5f levels of neptunium too high and the empty ones too low, so the real gap may be much wider than r²SCAN's, as it was by 1.5 to 2 eV in our tests of three dioxides.", "With spin–orbit coupling a gap in r²SCAN is usually too narrow, so it needn't be nearer the real one than the gap without.", "r²SCAN can choose the wrong magnetic order, or give one to a crystal that really has none."], "caution": "The crystal's structure or ground state is in some doubt; see the notes after the results.", "values": {"is_altermagnet": false, "largest_spin_moment_within_a_sphere_μB": 3.31}, "structure": {"cell": {"a": 4.016, "c": 12.9}, "sites": [["Np", "4e", 0, 0, 0.3444], ["O", "4d", 0, 0.5, 0.25], ["Te", "2a", 0, 0, 0]], "relaxed_in": "r²SCAN", "starting_structure": "a calculated one from the Alexandria database"}, "ground_state": {"method": "r²SCAN", "program": "dft", "energy_above_hull_meV_per_atom": 0, "magnetic_order": "antiferromagnetic"}, "notes_on_the_results": {"notes": ["It isn't an altermagnet, since a translation takes one spin's atoms to the other's, which makes the two spins' bands the same at every k-point. None of the orders that were searched is one.", "The remaining notes are on the crystal's structure and ground state.", "In its magnetic order, a distortion strains the crystal by up to 0.8% and shifts atoms by up to 0.04 Å, which is averaged out in the structure that is given."]}}